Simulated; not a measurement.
{"formula": "FeGaCl5", "space_group": "C2/c", "property": "altermagnetism and spin splitting", "method": {"name": "r²SCAN+U+rVV10 (U = 2.5 eV on Fe)", "program": "dft", "known_error": "Its classing of a given order agreed with a second analysis for all 137 antiferromagnets in our tests, and r²SCAN overstated the largest splitting by 40% in the one metal that we set against photoemission (Yang et al., arXiv:2405.12575)."}, "notes": ["These values belong to the calculated collinear order, which may well not be the real one, and another order would have others.", "The remaining notes are on the crystal's structure and ground state.", "In our tests on five chlorides and bromides, the gap in r²SCAN with a U was up to 1.5 eV too narrow.", "r²SCAN+U+rVV10 can choose the wrong magnetic order, or give one to a crystal that really has none."], "caution": "Some of these results are doubtful; see the notes after them.", "values": {"is_altermagnet": true, "largest_spin_moment_within_a_sphere_μB": 3.57, "wave_type": "d", "mean_splitting_in_the_top_1_eV_of_filled_states_eV": 0.058, "mean_splitting_in_the_bottom_1_eV_of_empty_states_eV": 0.022, "largest_splitting_in_those_filled_states_eV": 0.231, "is_clearly_below_other_sorts_of_order": false, "best_other_order_less_best_altermagnet_meV_per_magnetic_atom": 0.1}, "structure": {"cell": {"a": 7.948, "b": 10.96, "c": 8.755, "beta": 112.19}, "sites": [["Fe", "4a", 0, 0, 0], ["Ga", "4e", 0, 0.304, 0.25], ["Cl", "4e", 0, 0.9144, 0.25], ["Cl", "8f", 0.1564, 0.1931, 0.1431], ["Cl", "8f", 0.1768, 0.421, 0.4496]], "relaxed_in": "r²SCAN+U+rVV10 (U = 2.5 eV on Fe)", "starting_structure": "a calculated one from the Alexandria database"}, "ground_state": {"method": "r²SCAN+U+rVV10", "program": "dft", "energy_above_hull_meV_per_atom": 20, "magnetic_order": "antiferromagnetic"}, "notes_on_the_results": {"notes": ["In the calculated order, spins are opposed in all of the Fe–Fe pairs at 4.38 Å. The real crystal's pattern can be another.", "It is an altermagnet, of d-wave type. No translation or inversion takes one spin's atoms to the other's, but a twofold rotation does. So the two spins' bands are split, with a sign that changes across two surfaces through Γ. Of the orders that were searched, the best that isn't an altermagnet lies within 0.5 meV per Fe of it, which is too close to rank. That compares the best order of each sort on the structure and k-points of the search's rougher runs, and so leaves out what each gains by relaxing. An order that alternates from cell to cell is no altermagnet. For each of the 5 distinct ways to double the cell, the one that is most like this order was also run, with no atom moved from this order's own relaxed structure. The lowest of those, which alternates across the (110) planes, lies within 0.5 meV per Fe of it, which is too close to rank. The energy that is given for the best other order counts the lowest of the doubled cells too.", "The splittings leave out spin–orbit coupling, and are between each band and the same band of the other spin at its k-point. A mean splitting is over a mesh of 251 k-points that is skewed to keep off the planes where symmetry allows no splitting. The largest splitting found in the top 1 eV of the filled states is 0.23 eV, between −0.77 and −0.54 eV from the valence top, at a point near k = (0.52, 0.53, −0.15). Bands are paired in order of energy, which understates a splitting where they cross. Here k is in the reciprocal axes of the conventional cell."]}, "run_times": {"this_property": ["r²SCAN+U+rVV10 single point with band energies (14 atoms, 120 k-points, bands at 125 k-points, spin-polarised): 53 s on 16 vCPUs (Intel Xeon).", "r²SCAN+U+rVV10 single point, 6 runs (spin-polarised): from 19 s (14 atoms, 64 k-points) to 58 s (28 atoms, 32 k-points) on 16 vCPUs, summing to 3.5 min.", "Together these used 70 vCPU-minutes."]}}